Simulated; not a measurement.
{"formula": "Ca2I3Cl", "space_group": "C2/m", "property": "refractive index and optical absorption", "method": {"name": "r²SCAN with spin–orbit coupling, by independent particles, with the shift that would give HSE06's gap without the coupling, and without excitons, local fields or phonons", "program": "dft", "known_error": "In our tests it missed 15 measured gaps of compounds of Tl, Pb or Bi by 0.4 eV on average, mostly too low, and eight refractive indices were 4% too high."}, "notes": ["Each transition is smeared by 0.1 eV, which limits how well an onset is placed.", "Local fields would lower the index and the absorption most for light polarised perpendicular to its layers. In our tests on four layered semiconductors, that index less the one within the layers was 0.2 to 0.6 too high, so a large birefringence may be half the real one, and a small one many times too small or of the wrong sign.", "The onsets rest on HSE06's gap, which is too narrow in such halides, and leave out excitons, which lower a real edge and so take back part of that error. In our tests on five, that gap lay from 1.5 eV under the measured edge of absorption to 0.3 above it.", "The remaining notes are on the crystal's structure and ground state.", "The gap of a halide in r²SCAN+rVV10 is typically 25 to 35% too narrow, by our tests.", "With spin–orbit coupling a gap in r²SCAN+rVV10 is usually too narrow, so it needn't be nearer the real one than the gap without."], "caution": "The crystal's structure or ground state is in some doubt; see the notes after the results.", "structure": {"cell": {"a": 18.51, "b": 4.377, "c": 15.073, "beta": 131.35}, "sites": [["Ca", "4i", 0.2508, 0, 0.3721], ["Ca", "4i", 0.2442, 0, 0.8654], ["I", "4i", 0.1231, 0, 0.9384], ["I", "4i", 0.1188, 0, 0.4382], ["I", "4i", 0.3815, 0, 0.814], ["Cl", "4i", 0.3434, 0, 0.2856]], "relaxed_in": "r²SCAN+rVV10", "starting_structure": "a calculated one from the Alexandria database"}, "values": {"refractive_index_at_long_wavelengths": 1.86, "electronic_permittivity": 3.44, "refractive_index_at_589_nm": 1.9, "refractive_index_at_589_nm_by_polarisation": {"nearly perpendicular to the bc plane": 1.89, "at 6° from c": 1.91, "along b": 1.91}, "birefringence_at_long_wavelengths": 0.019, "birefringence_at_589_nm": 0.022, "abbe_number": 26, "onset_of_direct_absorption_at_1_per_μm_eV": 5.02, "onset_above_band_gap_eV": 0.53, "onset_of_direct_absorption_at_10_per_μm_eV": 5.32, "direct_absorption_at_589_nm_per_μm": 0, "efficiency_of_an_ideal_solar_cell_0.5_μm_thick_by_direct_absorption_percent": 0.0}, "ground_state": {"method": "r²SCAN+rVV10", "program": "dft", "energy_above_hull_meV_per_atom": 24, "magnetic_order": "none"}, "notes_on_the_results": {"notes": ["Every transition is moved up by 0.66 eV, which without the coupling would make the least direct gap 4.91 eV, as in HSE06. The coupling narrows r²SCAN's least direct gap by 0.28 eV, to 3.96 eV, which the shift makes 4.63 eV. It narrows r²SCAN's band gap by 0.30 eV, and the same change turns the 4.78 eV in HSE06 into 4.48 eV.", "Direct absorption that is under 1 per μm, but can still matter in a thick piece, begins at the least direct gap of 4.63 eV.", "Some polarisation reaches 1 per μm at 4.92 eV, and at 5.16 eV all of them do, a spread of 0.24 eV. The first polarisation lies at 65° from a and the last at 22° from a, 87° apart.", "Up to 12 eV, the mean ε₂, smoothed by 0.1 eV, has a peak of 5.6 at 7.8 eV.", "Without the coupling, by the same functional and shift, absorption would reach 1 per μm at 5.27 eV, which is 0.49 eV above its band gap of 4.78 eV; the spread between polarisations would be 0.17 eV; the index at 589 nm would be 1.90; the Abbe number would be 26.9; a film's efficiency would be 0.0%.", "The remaining notes are on the crystal's structure and ground state.", "The crystal's relaxation moved far from the starting structure."]}, "run_times": {"this_property": ["r²SCAN single point, 2 runs (12 atoms): 15 s (24 k-points) and 42 s (96 k-points) on 4 vCPUs (Intel Xeon).", "r²SCAN single point with band energies (12 atoms, 24 k-points, bands at 63 k-points): 23 s on 16 vCPUs (Intel Xeon).", "r²SCAN single point with band energies, 2 runs (12 atoms, 24 k-points): 35 s (bands at 22 k-points) and 39 s (bands at 26 k-points) on 4 vCPUs (Intel Xeon).", "HSE06 single point with band energies (12 atoms, 24 k-points, bands at 4 k-points): 39 s on 16 vCPUs (Intel Xeon).", "r²SCAN+SOC single point with band energies (12 atoms, 24 k-points, with a search for the band edges over many further k-points): 23 s on 16 vCPUs (Intel Xeon).", "r²SCAN+SOC single point with independent-particle optics (12 atoms, 81 k-points, 648-point k-mesh for the optics, 352 bands): 20 min on 16 vCPUs (Intel Xeon).", "r²SCAN single point with independent-particle optics (12 atoms, 81 k-points, 648-point k-mesh for the optics, 176 bands): 93 s on 16 vCPUs (Intel Xeon).", "r²SCAN single point with independent-particle optics (12 atoms, 48 k-points, 176 bands, k·p interpolation between the k-points): 3.0 min on 4 vCPUs (Intel Xeon).", "Together these used 6.6 vCPU-hours."]}}